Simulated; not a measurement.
{"material": "amorphous Si₂₅Te₅₀Se₂₅", "nominal_atomic_percent": {"Se": 25.0, "Si": 25.0, "Te": 50.0}, "how_its_cells_were_made": "A learned potential (a NEP) cooled 6 melts of about 100 atoms (starting temperature 1200 K) at 0.7 K/ps, under 0.3 GPa, and another, PET-MAD, annealed them. VASP, in r²SCAN+rVV10 without spin, then relaxed each glass's atoms and volume at 0 K. The melts were cooled under a load, which was chosen to bring six trial glasses near their measured densities. So fast a quench leaves more disorder than a real glass has, and the composition may really crystallise or unmix.", "cell": "Number 2 of 6. One cell's values scatter about the glass's.", "atoms_in_the_cell": {"Se": 25, "Si": 25, "Te": 50}, "structure": {"method": "A learned potential's quench, last relaxed in r²SCAN+rVV10 by our DFT code.", "cubic_cell_side_angstrom": 15.079, "positions_angstrom": {"Se": [[11.28, 13.88, 0.32], [1.82, 2.44, 2.82], [1.71, 13.74, 3.77], [10.57, 3.92, 2.77], [3.34, 0.19, 0.3], [1.79, 3.59, 6.56], [8.15, 7.8, 6.5], [12.3, 2.47, 0.16], [8.16, 10.58, 14.77], [7.45, 5.68, 3.82], [10.52, 7.97, 13.05], [8.92, 9.96, 9.66], [2.81, 5.95, 4.23], [10.23, 10.55, 6.01], [14.86, 15.02, 1.3], [14.86, 12.14, 10.75], [1.12, 12.45, 14.15], [10.57, 4.43, 10.29], [3.08, 5.62, 9.56], [7.88, 9.33, 3.07], [9.2, 12.53, 2.99], [11.31, 10.03, 0.99], [3.52, 14.26, 11.89], [3.97, 0.66, 7.69], [4.9, 7.6, 1.75]], "Si": [[3.97, 3.59, 10.02], [5.53, 12.19, 8.82], [3.41, 5.88, 2.03], [11.15, 3.29, 8.34], [9.31, 8.82, 4.8], [2.59, 0.75, 4.18], [5.26, 2.43, 8.41], [11.16, 13.63, 2.59], [9.22, 10.62, 1.71], [14.68, 10.26, 9.45], [11.04, 10.84, 10.14], [14.6, 14.34, 3.47], [8.54, 9.88, 7.4], [1.44, 4.12, 4.35], [3.2, 13.45, 13.99], [6.4, 5.86, 1.78], [5.07, 14.56, 1.63], [2.18, 1.34, 6.42], [14.64, 6.48, 2.02], [3.34, 12.14, 11.01], [1.44, 11.34, 12.15], [12.71, 2.38, 12.98], [9.39, 5.86, 2.62], [10.27, 10.04, 14.0], [12.99, 0.3, 0.1]], "Te": [[11.55, 14.9, 10.18], [5.05, 11.79, 14.34], [10.42, 4.62, 6.37], [8.4, 6.15, 0.29], [10.98, 0.71, 3.86], [13.97, 4.35, 12.06], [8.67, 2.11, 2.55], [6.75, 1.16, 10.03], [7.17, 5.8, 9.41], [5.08, 0.4, 3.98], [1.58, 8.72, 9.69], [5.53, 10.88, 10.99], [11.86, 12.55, 8.49], [14.03, 5.9, 8.31], [1.97, 2.12, 10.35], [4.92, 6.8, 8.19], [13.07, 7.98, 13.51], [1.45, 5.88, 0.46], [13.9, 1.01, 5.22], [13.66, 3.14, 8.2], [14.14, 4.89, 3.95], [13.84, 0.13, 12.82], [3.01, 12.4, 8.52], [10.24, 0.98, 7.97], [7.15, 14.06, 8.35], [7.79, 2.42, 14.89], [7.38, 14.86, 0.57], [13.07, 12.34, 3.64], [6.31, 10.92, 6.78], [3.09, 9.91, 4.96], [12.65, 6.11, 0.53], [14.38, 10.68, 7.0], [1.91, 10.01, 2.33], [12.7, 8.92, 10.31], [10.42, 2.31, 11.8], [10.85, 11.95, 12.4], [11.08, 7.39, 3.76], [4.86, 3.9, 1.48], [5.29, 3.46, 12.25], [5.04, 12.07, 2.01], [0.33, 14.94, 7.25], [6.36, 3.81, 6.6], [8.22, 1.93, 5.7], [1.43, 8.87, 12.5], [1.1, 8.63, 6.26], [11.39, 6.7, 7.91], [5.18, 6.04, 13.09], [14.55, 8.94, 2.67], [1.36, 3.43, 12.73], [7.31, 7.22, 11.74]]}}, "density": {"method": "The volume that VASP's r²SCAN+rVV10 gave after the learned potential's quench.", "known_error": "It was about 4% under the measured density in 32 chalcogenide glasses and films.", "g_per_cm3": 4.39}, "thermal_conductivity": {"method": "Calculated by the harmonic theory of Allen and Feldman, in r²SCAN+rVV10 without spin, by our plane-wave PAW DFT code. That relaxed the cell's atoms again at its volume, to 0.003 eV/Å, and found its force constants by perturbation theory, at 300 eV and Γ. They were interpolated to 4×4×4 wavevectors, with the long-ranged forces of the Born charges. A mode's diffusivity sums its couplings to the others by the heat flux, and we gave that sum's delta function a Gaussian's standard deviation of 0.35 meV, which is four spacings of the lower half of the modes. The modes have Bose–Einstein statistics, and the structure is frozen at every temperature. Anharmonicity, the long free paths of sound waves, any electrons' heat and a film's interfaces are left out.", "known_error": "It usually reads low, and it failed its check on changes. For about 35 chalcogenide glasses and films at room temperature, it gave a median of about 0.75 of the measured value, and 0.6 to 1.15 for eight in ten. Most bulk selenides read about 0.7, as did Ge₂Sb₂Te₅, the best-measured film, while one laboratory's films and two Te-rich glasses mostly read high. It followed the changes among bulk Ge–Ga–Se glasses, but among like tellurides it did worse than assuming none. Other temperatures are unchecked, and many such glasses soften or crystallise below 600 K.", "at_300_k_w_per_m_k": 0.115, "along_x_y_and_z_at_300_k_w_per_m_k": [0.115, 0.102, 0.128], "by_temperature_w_per_m_k": {"100 K": 0.103, "150 K": 0.109, "200 K": 0.112, "250 K": 0.114, "300 K": 0.115, "400 K": 0.116, "500 K": 0.117, "600 K": 0.117}}, "dielectric_response": {"method": "Perturbation theory in r²SCAN+rVV10 by our DFT code, on one shifted k-point, with the ions' part from the harmonic modes at Γ. One soft mode can dominate that part in a cell.", "known_error": "These weren't checked against measurements, and defect levels in a quenched cell's gap can inflate them. In 99 chalcogenide cells the electronic constant was a median 6% above that of a method in VASP, and the static one 9%. In this cell, the program warned that the k-points may be too few for this response.", "electronic_dielectric_constant": 8.62, "static_dielectric_constant": 12.0, "mean_born_charges_e": {"Se": -1.34, "Si": 2.16, "Te": -0.41}}, "run_times": ["r²SCAN+rVV10 relaxation, perturbation theory with a field and Allen–Feldman sums in our DFT code (100 atoms): 1,206 s on 16 vCPUs (AMD EPYC)."]}